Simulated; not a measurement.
{"formula": "Ba6Al4(B6O13)(B6O14)(BO3)2", "space_group": "P-1", "property": "relaxed structure and ground state", "method": {"name": "optB86b-vdW", "program": "VASP 6.6.1", "in_general": "The crystal is relaxed with density functional theory in VASP, a plane-wave PAW code, using optB86b-vdW, a nonlocal van der Waals functional, with spin. DFT starts from a learned potential's guess (PET-MAD or PET-OMat) where that lies near the starting structure, and from the starting structure too where the guess goes far. A few collinear magnetic orders are tried wherever a moment survives, and the relaxation keeps the starting symmetry unless such an order lowers it. All this is at 0 K, for perfectly ordered crystals, without zero-point energy, spin–orbit coupling or a Hubbard U. VASP gives the energies, forces and stresses, and our own optimiser moves the atoms and the cell, with the stress corrected for the finite cutoff."}, "values": {"volume_Å3_per_atom": 12.52, "density_g_per_cm3": 3.75, "formation_energy_eV_per_atom": -2.89, "band_gap_eV": 4.61, "least_direct_gap_eV": 4.61, "magnetic_order": "none"}, "structure": {"cell": {"a": 7.034, "b": 13.881, "c": 14.748, "alpha": 86.31, "beta": 89.08, "gamma": 83.33}, "sites": [["Ba", "2i", 0.0446, 0.1472, 0.2428], ["Ba", "2i", 0.0501, 0.6411, 0.2419], ["Ba", "2i", 0.2085, 0.9061, 0.4531], ["Ba", "2i", 0.2166, 0.4092, 0.4527], ["Ba", "2i", 0.424, 0.8885, 0.175], ["Ba", "2i", 0.4359, 0.3926, 0.171], ["Al", "2i", 0.0499, 0.5934, 0.9659], ["Al", "2i", 0.0626, 0.1757, 0.9572], ["Al", "2i", 0.2811, 0.6417, 0.6271], ["Al", "2i", 0.2893, 0.1407, 0.6276], ["B", "2i", -0.0018, 0.6093, 0.7706], ["B", "2i", 0.011, 0.1132, 0.773], ["B", "2i", 0.1524, 0.673, 0.445], ["B", "2i", 0.1583, 0.1718, 0.4463], ["B", "2i", 0.2314, 0.3651, 0.9328], ["B", "2i", 0.2505, 0.8652, 0.9235], ["B", "2i", 0.4168, 0.4448, 0.647], ["B", "2i", 0.4213, 0.1167, 0.0343], ["B", "2i", 0.4237, 0.6284, 0.0338], ["B", "2i", 0.4292, 0.9438, 0.6462], ["B", "2i", 0.4238, 0.726, 0.3388], ["B", "2i", 0.4271, 0.2291, 0.3383], ["B", "2i", 0.4781, 0.3721, 0.8033], ["B", "2i", 0.4972, 0.126, 0.2], ["O", "2i", 0.0523, 0.3637, 0.1411], ["O", "2i", 0.0501, 0.8481, 0.1431], ["O", "2i", 0.0648, 0.8607, 0.9452], ["O", "2i", 0.067, 0.5948, 0.4251], ["O", "2i", 0.0763, 0.0935, 0.4233], ["O", "2i", 0.078, 0.3018, 0.9628], ["O", "2i", 0.0911, 0.9507, 0.2643], ["O", "2i", 0.1058, 0.4511, 0.2713], ["O", "2i", 0.1191, 0.4606, 0.9504], ["O", "2i", 0.1469, 0.6552, 0.7286], ["O", "2i", 0.1681, 0.1519, 0.7325], ["O", "2i", 0.1668, 0.2, 0.5348], ["O", "2i", 0.1712, 0.7038, 0.5319], ["O", "2i", 0.2203, 0.7319, 0.3724], ["O", "2i", 0.2288, 0.2334, 0.377], ["O", "2i", 0.2874, 0.6281, 0.9695], ["O", "2i", 0.2985, 0.1146, 0.9645], ["O", "2i", 0.2933, 0.3497, 0.8402], ["O", "2i", 0.3067, 0.863, 0.8339], ["O", "2i", 0.3413, 0.5215, 0.591], ["O", "2i", 0.3492, 0.0202, 0.5917], ["O", "2i", 0.3721, 0.1026, 0.1244], ["O", "2i", 0.3922, 0.5999, 0.1243], ["O", "2i", 0.3878, 0.8726, 0.9899], ["O", "2i", 0.399, 0.3464, 0.9948], ["O", "2i", 0.408, 0.2122, 0.2397], ["O", "2i", 0.4152, 0.7089, 0.2407], ["O", "2i", 0.4456, 0.852, 0.6146], ["O", "2i", 0.4555, 0.3551, 0.6113], ["O", "2i", 0.4517, 0.4586, 0.737], ["O", "2i", 0.4923, 0.9586, 0.7327], ["O", "2i", 0.4899, 0.8193, 0.3518], ["O", "2i", 0.5032, 0.6785, 0.6521]], "relaxed_in": "optB86b-vdW", "starting_structure": "a measured one from the Crystallography Open Database", "before_relaxation": {"space_group": "P-1", "cell": {"a": 7.007, "b": 13.88, "c": 14.702, "alpha": 86.48, "beta": 88.99, "gamma": 83.46}, "sites": [["Ba", "2i", 0.0414, 0.1458, 0.2423], ["Ba", "2i", 0.0496, 0.6409, 0.242], ["Ba", "2i", 0.2122, 0.9055, 0.4539], ["Ba", "2i", 0.2159, 0.408, 0.4531], ["Ba", "2i", 0.428, 0.8879, 0.175], ["Ba", "2i", 0.4365, 0.3904, 0.172], ["Al", "2i", 0.0504, 0.5927, 0.965], ["Al", "2i", 0.0606, 0.1786, 0.9574], ["Al", "2i", 0.2824, 0.6418, 0.6267], ["Al", "2i", 0.2862, 0.1408, 0.6279], ["B", "2i", 0.0008, 0.6096, 0.7693], ["B", "2i", 0.009, 0.1146, 0.7731], ["B", "2i", 0.1579, 0.671, 0.4459], ["B", "2i", 0.1603, 0.1692, 0.4467], ["B", "2i", 0.2328, 0.3674, 0.932], ["B", "2i", 0.2532, 0.8631, 0.9257], ["B", "2i", 0.4165, 0.4451, 0.6478], ["B", "2i", 0.4184, 0.1189, 0.0344], ["B", "2i", 0.4239, 0.6253, 0.0346], ["B", "2i", 0.4251, 0.9444, 0.6487], ["B", "2i", 0.4297, 0.7249, 0.3384], ["B", "2i", 0.431, 0.2268, 0.3397], ["B", "2i", 0.4791, 0.3731, 0.8033], ["B", "2i", 0.4978, 0.1275, 0.1992], ["O", "2i", 0.0455, 0.3628, 0.1416], ["O", "2i", 0.0495, 0.8474, 0.1429], ["O", "2i", 0.0704, 0.8541, 0.9475], ["O", "2i", 0.0718, 0.5944, 0.4251], ["O", "2i", 0.0781, 0.0927, 0.4229], ["O", "2i", 0.0804, 0.3062, 0.963], ["O", "2i", 0.0959, 0.9496, 0.2626], ["O", "2i", 0.1057, 0.45, 0.2699], ["O", "2i", 0.1167, 0.4602, 0.9514], ["O", "2i", 0.1481, 0.6542, 0.7271], ["O", "2i", 0.1618, 0.1524, 0.731], ["O", "2i", 0.1637, 0.197, 0.5353], ["O", "2i", 0.1713, 0.7014, 0.5326], ["O", "2i", 0.2299, 0.7291, 0.3744], ["O", "2i", 0.2335, 0.2306, 0.3796], ["O", "2i", 0.2888, 0.6241, 0.9712], ["O", "2i", 0.2939, 0.117, 0.9666], ["O", "2i", 0.2939, 0.3541, 0.84], ["O", "2i", 0.3095, 0.8564, 0.8363], ["O", "2i", 0.3438, 0.5227, 0.5926], ["O", "2i", 0.3489, 0.0215, 0.5949], ["O", "2i", 0.373, 0.1035, 0.1245], ["O", "2i", 0.3898, 0.5997, 0.1251], ["O", "2i", 0.3916, 0.869, 0.9908], ["O", "2i", 0.3989, 0.3515, 0.9935], ["O", "2i", 0.407, 0.2103, 0.2415], ["O", "2i", 0.4196, 0.7079, 0.2417], ["O", "2i", 0.4431, 0.8547, 0.616], ["O", "2i", 0.448, 0.356, 0.6131], ["O", "2i", 0.4587, 0.4586, 0.7366], ["O", "2i", 0.4843, 0.9577, 0.7363], ["O", "2i", 0.4966, 0.8169, 0.3523], ["O", "2i", 0.4998, 0.6813, 0.6508]]}}, "measured": ["The calculation began from the structure of COD 1560698 (Chen et al., Journal of Solid State Chemistry, 2016, doi:10.1016/j.jssc.2016.10.014)."], "notes_on_the_results": {"notes": ["Relaxed Ba₆Al₄(B₆O₁₃)(B₆O₁₄)(BO₃)₂: space group P-1, 114 atoms in the primitive cell, 12.52 Å³ per atom, 3.75 g/cm³", "Neighbours: Ba1 has 9 O at 2.71 to 3.28 Å [1 more O at 3.43 Å]. Ba2 has 9 O at 2.63 to 3.19 Å [2 more O at 3.53 to 3.63 Å]. Ba3 and Ba4 have 10 O at 2.67 to 3.43 Å [more O from 3.94 Å]. Ba5 has 9 O at 2.62 to 3.17 Å [1 more O at 3.67 Å]. Ba6 has 9 O (8 at 2.67 to 2.90 and 1 at 3.29 Å) [1 more O at 3.80 Å]. Al1 has 5 O at 1.78 to 1.97 Å. Al2, Al3 and Al4 have 4 O at 1.74 to 1.79 Å [AlO₄ tetrahedron, angles 103 to 118°]. B1, B2, B3, B4, B6, B7, B8, B9 and B10 have 3 O at 1.35 to 1.42 Å. B5, B11, B12, B13 and B14 have 4 O at 1.44 to 1.51 Å. O1, O20 and O21 have 1 B at 1.36 to 1.41 Å, 1 Al at 1.78 to 1.79 Å (B–O–Al 124 to 130°) and 2 Ba (1 at 2.82 to 2.92 and 1 at 3.28 to 3.43 Å). O2, O10, O11 and O12 have 1 B at 1.39 to 1.42 Å, 1 Al at 1.74 to 1.76 Å (B–O–Al 129 to 136°) and 2 Ba at 2.81 to 3.29 Å. O3, O13, O16 and O17 have 1 B at 1.35 to 1.39 Å, 1 Al at 1.74 to 1.79 Å (B–O–Al 126 to 136°) and 1 Ba at 2.81 to 3.01 Å. O4, O5, O7 and O8 have 1 B at 1.35 to 1.36 Å and 3 Ba at 2.63 to 2.92 Å. O6 has 1 B at 1.51 Å, 2 Al at 1.77 and 1.97 Å and 1 Ba at 3.19 Å. O9 has 1 B at 1.50 Å and 2 Al at 1.88 Å. O14, O15, O22, O23, O26 and O27 have 2 B at 1.38 to 1.51 Å (120 to 128° apart) and 2 Ba at 2.62 to 3.00 Å. O18, O19, O24, O25, O28, O29, O30 and O31 have 2 B at 1.37 to 1.50 Å (117 to 125° apart) and 1 Ba at 2.71 to 2.94 Å. O32 and O33 have 1 B at 1.44 to 1.45 Å, 1 Al at 1.75 Å (B–O–Al 135°) and 2 Ba at 2.68 to 2.75 Å. The shortest Al–Al distance is 2.88 Å, Ba–B 3.14 Å, Ba–Al 3.54 Å and Ba–Ba 3.98 Å.", "Formation energy: −2.890 eV per atom, from bcc Ba (space group Im-3m), fcc Al (space group Fm-3m), α-rhombohedral B (space group R-3m) and O₂ molecules.", "Magnetism: no moments survive from a start with parallel spins.", "Band gap (optB86b-vdW): 4.61 eV, direct, at Γ."]}, "run_times": {"this_calculation": ["The learned potential PET-MAD, first guess at the structure, which DFT may not use (114 atoms): 1.8 min on 4 vCPUs (AMD EPYC).", "VASP, optB86b-vdW single point, 2 runs (114 atoms): 37 min (4 k-points, spin-polarised, light settings) and 49 min (16 k-points) on 32 vCPUs (Intel Xeon).", "The learned potential PET-OMat, finite-difference Hessian to precondition DFT's relaxation (114 atoms): 88 s on 4 vCPUs (AMD EPYC).", "VASP, optB86b-vdW relaxation (114 atoms, 4 k-points, 4 steps): 74 min on 32 vCPUs (Intel Xeon).", "VASP, optB86b-vdW single point with band energies (114 atoms, 8 k-points, bands at 49 k-points): 2.4 h on 32 vCPUs (Intel Xeon).", "Together these used 161 vCPU-hours."]}}